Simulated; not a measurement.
{"material": "amorphous La₂O₃", "defect": "Cd in place of La", "method": "These results are calculated by density functional theory, in the hybrid HSE06 unless a key names another functional. The film is modelled by 6 periodic cells, with no surface, which were chosen from 9 for a low energy and a wide gap. First the learned potential PET-MAD-S 1.6 quenched them from the melt at about 400 K/ps, with springs to keep hot anions from pairing. r²SCAN then aged each by keeping whichever of over 100 local disturbances lowered it, and r²SCAN+rVV10 relaxed it to zero stress. Plain r²SCAN then relaxed its atoms once more. Each site is a random La atom of a cell. The film only relaxes about the defect, and isn't melted or annealed with it, so an impurity that was there during growth may be bonded otherwise. Our plane-wave PAW DFT code relaxed each charge at fixed volume and spin, first in r²SCAN (500 eV) from distorted starts and from the neighbouring charges' structures, and then in HSE06 (450 eV) from the best of those, at Γ. Spin–orbit coupling and zero-point motion are left out. Charged cells have Kumagai and Oba's correction, and vertical levels that of Gake et al., both in our own code, with the film's dielectric constants from perturbation theory in r²SCAN, at Γ in one to three of its cells.", "known_error": "In our tests, mostly on vacancies, H and main-group guests in oxides and nitrides, a site's thermodynamic level in HSE06 moved by 0.05 eV in VASP at the same structures (root mean square), by 0.2 in a cell four times as large, and by 0.2 with 60% more starts, which moved a mean of six sites by 0.1. Most hardly moved, and a few by 1 eV or more. Those starts moved HSE06's vertical levels by 0.4 eV, and formation energies in both HSE06 and r²SCAN by 0.2, apart from two sites in Si₃N₄. Where we compared them, HSE06's gaps of such cells lay from about 1.5 eV under measured ones (SiO₂ and AlN) to about 1 over (Nb₂O₅), so whether a level near an edge is in a real film's gap isn't settled.", "check_against_measurements": "In HSE06, eleven vertical levels in amorphous oxides were 0.9 eV from measured absorption, photoemission and detrapping energies (root mean square), which misses our bar of 0.6, though an absorption also has the attraction that these leave out. The error in a change was 1.2 eV, against 2.1 for predicting none. HSE06's thermodynamic levels in two silicate glasses failed against redox potentials in melts: under 80% of pairs were in order, and changes were worse than predicting none. A melt compensates each charge and these cells don't, and the errors follow the defect's charge, by about 1 eV for each unit.", "definitions": "A level is the Fermi level at which two relaxed charges are equal in energy, whatever barrier lies between them. A vertical level keeps the atoms of its first charge, and has no attraction between electron and hole. Each method's edges are its own highest filled and lowest empty levels of the same cell with nothing added. They can be tail states, and they and the film's own traps can lie on the miscoordinated atoms that a fast quench leaves. U is the level at which a charge gains an electron less that at which it loses one. It is given only at sites where every carrier is on or beside the defect, and the spin on the Cd changes in both steps with no bond between anions made or broken, so its mean needn't be the difference of the mean levels. A carrier counts as spread if under about half of it lies in a sphere of 15 atoms' volume. So small a cell can't hold a shallow, hydrogen-like state. A state with no unpaired electron is spin-restricted. Each method has its own state of each charge, which is the lowest that it found, except that one with a spread carrier has to be 0.7 eV lower to count, and one with a carrier trapped elsewhere 0.5 eV. Charges that weren't tried can be lower, as the film itself can trap further carriers. A bond is any contact within 0.45 Å of the covalent radii's sum that no third atom bridges at over 80°. Formation energies have the Fermi level at the method's own valence edge, and exchange atoms with hcp Cd and double hcp La. They leave out what the glass itself gained, where undoing the defect shows a gain. If the Cd held all the change, its formal valence would be the charge plus 3.", "charges_tried": ["0", "−1"], "sites": 5, "further_sites_left_out_as_their_cells_began_to_crystallise_in_the_search": ["site 2 of 6"], "levels": [{"charges": "0/−1", "above_valence_edge_in_hse06_ev": {"mean": 0.94, "standard_deviation": 0.28, "sites": 5}, "below_conduction_edge_in_hse06_ev": {"mean": 3.81, "standard_deviation": 0.36, "sites": 5}, "above_valence_edge_by_site_in_hse06_ev": [0.77, 1.38, 0.83, 0.67, 1.03], "above_valence_edge_in_r2scan_ev": {"mean": 0.31, "standard_deviation": 0.26, "sites": 5}, "notes_on_hse06": ["At all 5 sites the spin changes on the atoms beside the Cd, and hardly on the Cd itself."]}], "vertical_levels": [{"from_charge": "0", "to_charge": "−1", "above_valence_edge_in_hse06_ev": {"mean": 2.61, "standard_deviation": 0.37, "sites": 5}, "below_conduction_edge_in_hse06_ev": {"mean": 2.14, "standard_deviation": 0.47, "sites": 5}, "above_valence_edge_by_site_in_hse06_ev": [2.31, 3.13, 2.27, 2.49, 2.83]}, {"from_charge": "−1", "to_charge": "0", "above_valence_edge_in_hse06_ev": {"mean": -0.05, "sites": 1}, "below_conduction_edge_in_hse06_ev": {"mean": 4.72, "sites": 1}, "above_valence_edge_by_site_in_hse06_ev": [null, -0.05, null, null, null], "notes_on_hse06": ["At 4 of the 5 sites there is no value, as a carrier lay away from the defect, the orbital nearest the gap wasn't the defect's, the changed state wasn't found on it, or a calculation failed. The mean leaves such sites out.", "At 1 of the 5 sites it lies within the valence band."]}], "states_in_hse06": [{"charge": "0", "sites_by_where_its_carriers_lie": {"on or beside the defect": 5}, "sites_where_it_is_the_lowest_of_the_charges_tried_somewhere_in_the_gap": 5, "sites_by_unpaired_electrons": {"1": 5}, "sites_by_element_with_most_spin": {"O": 5}, "spin_on_the_added_Cd_where_the_state_has_unpaired_electrons": {"mean": 0.0, "standard_deviation": 0.0, "sites": 5}, "bonds_of_the_added_Cd": {"O": {"mean_number": 4.2, "mean_length_angstrom": 2.27}}, "formation_energy_in_r2scan_ev": {"mean": 7.18, "standard_deviation": 0.34, "sites": 5}}, {"charge": "−1", "sites_where_it_is_the_lowest_of_the_charges_tried_somewhere_in_the_gap": 5, "sites_by_unpaired_electrons": {"0": 5}, "bonds_of_the_added_Cd": {"O": {"mean_number": 4.2, "mean_length_angstrom": 2.26}}, "formation_energy_in_r2scan_ev": {"mean": 7.49, "standard_deviation": 0.24, "sites": 5}}], "film": {"cells": 6, "atoms_in_a_cell": {"La": 42, "O": 63}, "atoms_of_all_its_cells_by_number_of_bonds_in_r2scan": {"La": {"5": 21, "6": 139, "7": 86, "8": 6}, "O": {"3": 15, "4": 277, "5": 82, "6": 4}}, "density_in_r2scan_rvv10_g_per_cm3": 6.2, "static_dielectric_constant_in_r2scan": 27.33, "electronic_dielectric_constant_in_r2scan": 4.31, "gap_in_hse06_ev": 4.76, "gap_in_r2scan_ev": 3.74, "cells_found_to_trap_one_hole_stably_with_nothing_added_in_hse06": "6 of 6", "level_of_that_hole_above_valence_edge_in_hse06_ev": {"mean": 0.87, "standard_deviation": 0.08, "sites": 6}, "cells_found_to_trap_one_electron_stably_with_nothing_added_in_hse06": "6 of 6", "level_of_that_electron_above_valence_edge_in_hse06_ev": {"mean": 4.09, "standard_deviation": 0.18, "sites": 6}}, "run_times": ["a batch of r²SCAN relaxations in our DFT code, 61 runs (105 atoms): 15 to 883 s each on 16 vCPUs (AMD EPYC).", "a batch of HSE06 relaxations in our DFT code, 28 runs (105 atoms): 50 to 1,621 s each on 16 vCPUs (AMD EPYC).", "a batch of HSE06 single points in our DFT code, 6 runs (105 atoms): 45 to 186 s each on 16 vCPUs (AMD EPYC)."]}